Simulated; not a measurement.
{"formula": "CuPaSn2S5", "space_group": "Cmc2_1", "property": "refractive index and optical absorption", "method": {"name": "r²SCAN+rVV10 by independent particles, moved to HSE06's gap, without excitons, local fields, phonons or spin–orbit coupling", "program": "dft", "known_error": "In our tests on 54 crystals with direct gaps over 1.2 eV, it missed the refractive index measured below the gap by 3% on average, while Abbe numbers were about a quarter too high, and absorption near the edge was often only half the measured."}, "notes": ["The onsets share the error of HSE06's gap. In our three tests on gaps that end in an empty f level, HSE06 without spin–orbit coupling lay 0 to 1.1 eV above the measured optical gap.", "The remaining notes are on the crystal's structure and ground state.", "Few compounds of Pa have been made, so a missing competing phase is likelier than usual.", "r²SCAN+rVV10 puts Cu's and Ag's filled d levels too high, so such a compound's gap is typically 0.6 to 1.1 eV too narrow, and can close.", "With spin–orbit coupling a gap in r²SCAN+rVV10 is usually too narrow, so it needn't be nearer the real one than the gap without."], "caution": "Some of these results are doubtful; see the notes after them.", "structure": {"cell": {"a": 3.973, "b": 17.651, "c": 12.042}, "sites": [["Cu", "4a", 0, 0.0703, 0], ["Pa", "4a", 0, 0.2961, 0.4274], ["Sn", "4a", 0, 0.3821, 0.8012], ["Sn", "4a", 0, 0.4131, 0.1702], ["S", "4a", 0, 0.0081, 0.1667], ["S", "4a", 0, 0.1446, 0.4452], ["S", "4a", 0, 0.1931, 0.0693], ["S", "4a", 0, 0.2254, 0.7826], ["S", "4a", 0, 0.4449, 0.401]], "relaxed_in": "r²SCAN+rVV10", "starting_structure": "a calculated one from the Alexandria database"}, "values": {"refractive_index_at_long_wavelengths": 3.03, "electronic_permittivity": 9.21, "refractive_index_at_589_nm": 3.61, "refractive_index_at_589_nm_by_polarisation": {"along a": 3.62, "along b": 3.79, "along c": 3.42}, "birefringence_at_long_wavelengths": 0.232, "birefringence_at_589_nm": 0.373, "abbe_number": null, "onset_of_direct_absorption_at_1_per_μm_eV": 1.64, "onset_above_band_gap_eV": 0.44, "onset_of_direct_absorption_at_10_per_μm_eV": 2.2, "direct_absorption_at_589_nm_per_μm": 6.8, "efficiency_of_an_ideal_solar_cell_0.5_μm_thick_by_direct_absorption_percent": 22.0}, "ground_state": {"method": "r²SCAN+rVV10", "program": "dft", "energy_above_hull_meV_per_atom": 29, "magnetic_order": "none"}, "notes_on_the_results": {"notes": ["Every transition is moved up by 0.68 eV, which makes the least direct gap 1.30 eV, as in HSE06. The band gap in HSE06 is 1.19 eV, and without phonons nothing is absorbed between the two.", "The transition across r²SCAN+rVV10's least direct gap, at Γ, is weak: its Kane energy 2|p|²/m is 0.02 eV, as a mean over polarisations (0.00 along a, 0.06 along b and 0.00 along c). The first transition at that point whose mean Kane energy is 1 eV or more lies 2.42 eV higher.", "Direct absorption that is under 1 per μm, but can still matter in a thick piece, begins at the least direct gap of 1.30 eV.", "Some polarisation reaches 1 per μm at 1.61 eV, and at 1.71 eV all of them do, a spread of 0.10 eV. By axis, it is first reached at 1.64 eV along a, 1.71 eV along b and 1.61 eV along c.", "Up to 8 eV, the mean ε₂, smoothed by 0.1 eV, has a peak of 13 at 4.7 eV.", "Light of 589 nm lies above the direct gap, so the index there is the real part of a complex one, which we haven't tested and which can change fast with the wavelength. The mean index doesn't rise from 656 nm to 486, where it is 3.52 and 3.50, so it has no Abbe number.", "Sunlight (AM1.5G) offers 40.4 mA/cm² above the band gap of 1.19 eV, of which a film 500 nm thick on a mirror, with no reflection at its front, absorbs 26.9 by direct transitions. With only the radiative loss of a perfect absorber with that gap, a film's efficiency would be 22.0%. That is as uncertain as the absorption near the edge.", "The shift exceeds the gap that it corrects, so the strength of the absorption near the edge is uncertain. Local fields would lower the index and the absorption most for light polarised perpendicular to its layers. In our tests on four layered semiconductors, that index less the one within the layers was 0.2 to 0.6 too high, so a large birefringence may be half the real one, and a small one many times too small or of the wrong sign. If p, d or f levels of Pa form a band edge, spin–orbit coupling mixes them, which can brighten a weak or forbidden transition, though not one that parity forbids, and can shrink the spread between polarisations. r²SCAN+rVV10 misplaces the f levels of Pa, so the transitions from or to them are unreliable.", "Spin–orbit coupling, which is left out, narrows the least direct gap by 0.05 eV, and may move the onsets by as much."]}, "run_times": {"this_property": ["HSE06 single point with band energies (18 atoms, 60 k-points, bands at 4 k-points): 4.9 min on 32 vCPUs (Intel Xeon).", "r²SCAN+rVV10 single point with independent-particle optics (18 atoms, 80 k-points, 192 bands, k·p interpolation between the k-points): 39 s on 16 vCPUs (AMD EPYC).", "r²SCAN+rVV10 single point with independent-particle optics (18 atoms, 80 k-points, 1 k-point for the optics, 51 empty bands): 29 s on 16 vCPUs (AMD EPYC).", "Together these used 2.9 vCPU-hours."]}}